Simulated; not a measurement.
{"formula": "KNa2H3", "space_group": "P-3m1", "property": "refractive index and optical absorption", "method": {"name": "r²SCAN by independent particles, moved to HSE06's gap, without excitons, local fields, phonons or spin–orbit coupling", "program": "dft", "known_error": "In our tests on 54 crystals with direct gaps over 1.2 eV, it missed the refractive index measured below the gap by 3% on average, while Abbe numbers were about a quarter too high, and absorption near the edge was often only half the measured."}, "notes": ["The remaining notes are on the crystal's structure and ground state.", "The gap in r²SCAN is typically 20 to 30% too narrow, by our tests."], "values": {"refractive_index_at_long_wavelengths": 1.64, "electronic_permittivity": 2.68, "refractive_index_at_589_nm": 1.69, "refractive_index_at_589_nm_by_polarisation": {"across c": 1.69, "along c": 1.68}, "birefringence_at_long_wavelengths": 0.003, "birefringence_at_589_nm": 0.005, "abbe_number": 19, "onset_of_direct_absorption_at_1_per_μm_eV": 4.59, "onset_above_band_gap_eV": 0.05, "onset_of_direct_absorption_at_10_per_μm_eV": 5.03, "direct_absorption_at_589_nm_per_μm": 0, "efficiency_of_an_ideal_solar_cell_0.5_μm_thick_by_direct_absorption_percent": 0.0}, "structure": {"cell": {"a": 3.578, "c": 8.91}, "sites": [["K", "1a", 0, 0, 0], ["Na", "2d", "1/3", "2/3", 0.3474], ["H", "1b", 0, 0, 0.5], ["H", "2d", "1/3", "2/3", 0.805]], "relaxed_in": "r²SCAN", "starting_structure": "a calculated one from the Open Quantum Materials Database"}, "ground_state": {"method": "r²SCAN", "program": "dft", "energy_above_hull_meV_per_atom": 31, "magnetic_order": "none"}, "notes_on_the_results": {"notes": ["Every transition is moved up by 0.56 eV, which makes the least direct gap 4.57 eV, as in HSE06. The band gap in HSE06 is 4.54 eV, and without phonons nothing is absorbed between the two.", "The transition across r²SCAN's least direct gap, at L, is weak: its Kane energy 2|p|²/m is 0.85 eV, as a mean over polarisations (1.3 across c and 0.04 along c). The first transition at that point whose mean Kane energy is 1 eV or more lies 0.58 eV higher.", "Some polarisation reaches 1 per μm at 4.57 eV, and at 4.97 eV all of them do, a spread of 0.40 eV. By axis, it is first reached at 4.57 eV across c and 4.97 eV along c.", "Up to 12 eV, the mean ε₂, smoothed by 0.1 eV, has peaks of 7.5 at 6.5 eV and 0.96 at 11.1 eV.", "The onsets share the error of HSE06's gap. In our tests on crystals other than halides to which it gave 4 to 6 eV, HSE06 missed 14 measured band gaps by 0.4 eV on average, nearly always too narrow, and 28 edges of absorption by as much, either way."]}, "run_times": {"this_property": ["HSE06 single point with band energies (6 atoms, 81 k-points, bands at 5 k-points): 4 s on 16 vCPUs (AMD EPYC).", "r²SCAN single point with independent-particle optics (6 atoms, 243 k-points, 36 bands, k·p interpolation between the k-points): 21 s on 4 vCPUs (Intel Xeon).", "r²SCAN single point with independent-particle optics (6 atoms, 243 k-points, 1 k-point for the optics, 12 empty bands): 7 s on 4 vCPUs (Intel Xeon).", "Together these used 2.9 vCPU-minutes."]}}